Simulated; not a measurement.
{"material": "amorphous SiO₂/largely crystalline HfO₂ with an oxide layer of 75% Zr and 25% La", "family": "dipole layers between amorphous silica and largely crystalline hafnia", "design": {"dopant": "La", "codopant": "Zr", "share": 75}, "added_cations_1e14_per_cm2": {"La": 1.81, "Zr": 5.44}, "method": "Learned potentials made this structure. NEP89 quenched the two films, and PET-MAD relaxed them, and then, with every mass set to 25 u, melted the middle of the stack at 5000 K, held it at 3200 K for 4.5 ps, cooled it to 1400 K in 9 ps and then to 100 K, and relaxed it. r²SCAN at 500 eV (PAW, Γ point, dipole correction) then relaxed it for up to 12 steps, towards 0.12 eV/Å. Atoms tagged 0 stayed where the potentials put them, and those tagged 2 moved as one body. The undoped stacks' and crystalline oxides' values were calculated beforehand in the DFT code, with the same PAW files. A threshold shift is the vacuum step of a blank, which is the same stack with a layer of HfO₂, less this stack's.", "check_against_measurements": "This method missed its check: for six elements, differences between mean shifts were 0.32 V off, where 0.25 was allowed and predicting no change gives 0.44. That supports a large change's direction, and not its size. The other quantities are unchecked. No measured shift was compared for Zr.", "limits": "There is no silicon channel, gate metal or fixed charge, and the layer was put at the interface by hand. The potentials have no explicit long-range electrostatics. PET-MAD's energies favour large dipoles more than r²SCAN's do, so it probably exaggerates differences between layers. The slab's free faces can set its gap. The melt's height is fixed by an assumed volume for each oxide, which the added thickness mostly repeats.", "note": "This is one small glass. Its step scatters from glass to glass by 0.6 to 1.2 V, depending on the layer, so only the mean of many is a prediction. A state's shares are as the DFT code divides it among the atoms, and another division would give other shares.", "zero_of_the_shifts": "The blank only adds HfO₂ to HfO₂, which should shift nothing, yet its vacuum step lies 0.26 ± 0.05 V from that of the stack with no layer, for an unknown cause. So the zero of these shifts is unsure by about that much, and those from the blank were mostly more negative than the measured ones. This layer's mean shift is negative from the blank and positive from the stack with no layer, so the calculation doesn't show which way it moves a threshold.", "threshold_shift_of_all_cells_V": {"mean": -0.254, "standard_error": 0.067, "cells": 128, "mean_from_the_stack_with_no_layer": 0.01}, "r2SCAN": {"vacuum_step_hafnia_less_silica_eV": -1.284, "slab_gap_eV": 4.055, "highest_filled_state_shares": {"O": 0.95, "Si": 0.0, "Hf": 0.05, "La": 0.0, "Zr": 0.0}, "lowest_empty_state_shares": {"O": 0.36, "Si": 0.02, "Hf": 0.04, "La": 0.04, "Zr": 0.54}, "threshold_shift_V": 0.23, "largest_force_left_eV_per_angstrom": 0.099, "dopants": {"La": {"effective_coordination_number": 4.24, "oxygen_bond_angstrom": 2.362, "share_of_its_oxygens_on_Si": 0.44, "share_of_its_oxygens_on_Hf": 0.33}, "Zr": {"effective_coordination_number": 4.57, "oxygen_bond_angstrom": 2.038, "share_of_its_oxygens_on_Si": 0.43, "share_of_its_oxygens_on_Hf": 0.43}}, "Si_O_Si_bridges": 40, "oxygens_on_one_Si": 16, "O_O_bonds": 0}, "structure_from_the_learned_potentials": {"cell_angstrom": [10.5, 10.5, 30.0], "elements": "O Si O O O Si Si Si Si O O Si O O Si O O Si O O O Si O O O O O Si Si Si O O O O O Si O Si O Si O O O Si Si O O O Si Si O O Si O Si O O O O O O Si O O Si O O O O O O Si Hf O O Hf O Hf O Hf O O Hf O Hf O O O O O Hf Hf Hf O O Hf O O O Hf O Hf O Hf O O O O Hf Hf Hf Hf O Hf O O O Hf O O O O O Hf O Hf O O O O Hf O O O O Hf O O O O O Hf O O La Zr O O O Zr O O O O O Zr O O O O O O O Zr La Zr Zr", "tags": "00010110100001111010110111100011010001011100000110011110100001100101011122221121112222111111222122112222111122111222211221212211111221112122221111111111111111111111111", "positions_angstrom": [[9.705, 2.914, 5.567], [5.353, 4.503, 6.978], [2.316, 9.972, 6.092], [6.728, 5.705, 11.375], [0.91, 6.389, 7.908], [7.556, 2.375, 12.532], [6.029, 7.176, 11.214], [0.956, 6.766, 6.308], [2.227, 6.157, 15.706], [6.154, 0.969, 8.174], [7.594, 1.298, 6.005], [10.492, 2.656, 8.718], [0.578, 3.699, 7.622], [7.279, 8.023, 10.497], [4.297, 5.052, 9.917], [1.615, 7.09, 10.408], [1.371, 9.69, 10.704], [9.18, 1.547, 6.344], [5.328, 10.242, 10.472], [6.654, 5.392, 6.599], [2.128, 2.802, 11.28], [0.604, 8.213, 10.967], [1.204, 1.643, 9.095], [9.26, 10.19, 12.99], [6.216, 1.805, 13.216], [4.692, 6.577, 10.472], [7.738, 3.486, 11.362], [7.882, 5.614, 7.604], [3.874, 9.891, 6.628], [2.011, 6.292, 9.093], [0.38, 4.205, 12.508], [9.004, 5.95, 10.434], [5.508, 2.968, 6.461], [4.422, 10.084, 14.023], [10.183, 0.298, 5.994], [0.75, 9.684, 6.557], [4.953, 0.424, 5.926], [8.557, 7.367, 9.728], [9.308, 1.839, 7.942], [3.683, 2.531, 11.053], [9.68, 0.261, 10.07], [4.495, 3.944, 11.118], [0.666, 5.363, 5.485], [6.073, 1.426, 6.608], [3.725, 6.947, 6.791], [9.153, 5.271, 6.76], [5.13, 4.514, 8.599], [2.674, 4.904, 9.619], [0.566, 3.061, 11.46], [10.303, 4.247, 6.301], [4.221, 5.457, 6.333], [10.194, 3.397, 10.11], [0.721, 0.096, 9.507], [7.761, 1.01, 11.559], [7.808, 4.833, 10.492], [3.804, 10.355, 8.193], [10.473, 1.639, 12.04], [2.442, 7.147, 5.855], [4.506, 8.368, 6.554], [0.769, 9.697, 8.191], [0.193, 8.203, 6.092], [8.287, 5.931, 16.71], [9.473, 6.282, 17.837], [7.91, 7.113, 8.255], [4.909, 0.551, 9.142], [0.034, 7.932, 12.405], [7.689, 4.542, 8.825], [4.128, 1.879, 9.658], [3.37, 6.848, 8.387], [5.871, 8.216, 12.471], [9.865, 8.248, 9.862], [9.33, 0.546, 11.608], [0.952, 6.589, 24.076], [0.944, 2.587, 22.508], [0.952, 5.112, 22.692], [4.45, 1.335, 24.088], [6.212, 3.82, 20.769], [2.671, 9.769, 18.824], [2.701, 5.438, 24.508], [0.82, 2.424, 20.425], [2.998, 9.02, 20.694], [8.706, 4.463, 16.155], [6.199, 3.998, 22.982], [6.202, 0.187, 24.515], [0.948, 1.332, 24.088], [7.948, 10.365, 22.694], [8.741, 1.282, 18.502], [0.419, 3.39, 18.584], [0.762, 9.016, 18.455], [4.72, 3.333, 18.55], [9.324, 2.803, 17.17], [4.727, 2.28, 20.431], [7.95, 6.588, 24.079], [4.446, 7.836, 22.501], [0.95, 10.367, 22.687], [9.92, 10.317, 19.378], [2.698, 2.629, 24.463], [7.945, 2.588, 22.503], [4.244, 5.808, 19.508], [10.02, 5.252, 19.5], [6.202, 7.878, 24.456], [7.949, 1.336, 24.087], [4.451, 10.363, 22.7], [2.7, 3.996, 22.987], [2.614, 5.164, 16.964], [6.403, 1.282, 20.317], [3.845, 2.355, 15.578], [8.508, 8.993, 18.38], [6.2, 9.25, 22.984], [9.699, 9.253, 22.973], [8.008, 2.396, 20.345], [4.368, 1.531, 17.295], [8.4, 1.418, 15.975], [4.45, 6.583, 24.083], [2.694, 7.881, 24.454], [9.692, 2.632, 24.464], [7.946, 7.838, 22.494], [6.153, 4.955, 18.982], [1.242, 0.773, 19.405], [9.701, 5.443, 24.506], [4.449, 5.112, 22.693], [8.054, 3.876, 18.795], [9.7, 7.883, 24.444], [4.615, 7.772, 20.292], [4.446, 2.584, 22.503], [2.698, 9.249, 22.979], [8.605, 5.627, 13.639], [0.069, 2.675, 15.604], [9.745, 3.77, 20.891], [9.657, 1.27, 20.828], [7.933, 7.998, 20.365], [9.701, 0.188, 24.504], [6.2, 5.436, 24.507], [9.526, 9.155, 20.874], [4.208, 8.445, 18.439], [10.291, 8.098, 16.93], [2.695, 0.186, 24.507], [6.158, 8.973, 20.85], [7.949, 5.115, 22.691], [0.952, 7.837, 22.49], [6.197, 2.629, 24.458], [9.698, 4.0, 22.987], [3.814, 0.96, 19.236], [1.526, 7.528, 16.332], [4.602, 8.516, 15.902], [9.96, 0.949, 14.564], [2.705, 3.34, 20.588], [8.735, 2.585, 13.624], [3.592, 6.709, 15.062], [3.22, 1.156, 14.185], [9.076, 6.454, 20.594], [3.955, 1.418, 12.233], [1.03, 5.46, 14.892], [6.865, 9.089, 15.376], [6.781, 5.88, 17.269], [5.63, 10.465, 12.411], [1.394, 0.613, 14.298], [9.749, 9.735, 15.878], [1.364, 5.85, 19.616], [8.732, 7.189, 15.794], [3.188, 10.451, 16.866], [5.961, 0.502, 17.192], [6.469, 6.655, 19.912], [7.706, 10.185, 16.743], [8.483, 7.791, 13.469], [9.96, 4.42, 14.238], [2.734, 4.731, 18.839]]}, "structure_after_r2SCAN": {"cell_angstrom": [10.5, 10.5, 30.0], "elements": "O Si O O O Si Si Si Si O O Si O O Si O O Si O O O Si O O O O O Si Si Si O O O O O Si O Si O Si O O O Si Si O O O Si Si O O Si O Si O O O O O O Si O O Si O O O O O O Si Hf O O Hf O Hf O Hf O O Hf O Hf O O O O O Hf Hf Hf O O Hf O O O Hf O Hf O Hf O O O O Hf Hf Hf Hf O Hf O O O Hf O O O O O Hf O Hf O O O O Hf O O O O Hf O O O O O Hf O O La Zr O O O Zr O O O O O Zr O O O O O O O Zr La Zr Zr", "tags": "00010110100001111010110111100011010001011100000110011110100001100101011122221121112222111111222122112222111122111222211221212211111221112122221111111111111111111111111", "positions_angstrom": [[9.705, 2.914, 5.567], [5.353, 4.503, 6.978], [2.316, 9.972, 6.092], [6.748, 5.731, 11.386], [0.91, 6.389, 7.908], [7.571, 2.421, 12.554], [6.05, 7.203, 11.218], [0.956, 6.766, 6.308], [2.232, 6.307, 15.735], [6.154, 0.969, 8.174], [7.594, 1.298, 6.005], [10.492, 2.656, 8.718], [0.578, 3.699, 7.622], [7.315, 8.034, 10.509], [4.306, 5.073, 9.911], [1.617, 7.08, 10.414], [1.414, 9.684, 10.68], [9.18, 1.547, 6.344], [5.351, 10.258, 10.474], [6.654, 5.392, 6.599], [2.141, 2.83, 11.272], [0.618, 8.226, 10.941], [1.204, 1.643, 9.095], [9.309, 10.267, 13.064], [6.234, 1.842, 13.235], [4.724, 6.599, 10.457], [7.739, 3.507, 11.362], [7.882, 5.614, 7.604], [3.874, 9.891, 6.628], [2.011, 6.292, 9.093], [0.398, 4.269, 12.496], [9.018, 5.95, 10.414], [5.508, 2.968, 6.461], [4.416, 10.184, 14.04], [10.183, 0.298, 5.994], [0.75, 9.684, 6.557], [4.953, 0.424, 5.926], [8.576, 7.372, 9.719], [9.308, 1.839, 7.942], [3.693, 2.561, 11.038], [9.711, 0.258, 10.128], [4.513, 3.964, 11.107], [0.666, 5.363, 5.485], [6.073, 1.426, 6.608], [3.725, 6.947, 6.791], [9.153, 5.271, 6.76], [5.13, 4.514, 8.599], [2.683, 4.91, 9.618], [0.584, 3.109, 11.462], [10.303, 4.247, 6.301], [4.221, 5.457, 6.333], [10.202, 3.407, 10.108], [0.735, 0.097, 9.51], [7.8, 1.042, 11.601], [7.809, 4.849, 10.488], [3.804, 10.355, 8.193], [10.493, 1.7, 12.07], [2.442, 7.147, 5.855], [4.506, 8.368, 6.554], [0.769, 9.697, 8.191], [0.193, 8.203, 6.092], [8.327, 6.123, 16.712], [9.456, 6.512, 17.883], [7.91, 7.113, 8.255], [4.909, 0.551, 9.142], [0.022, 7.986, 12.377], [7.689, 4.542, 8.825], [4.126, 1.881, 9.655], [3.37, 6.848, 8.387], [5.904, 8.25, 12.476], [9.887, 8.248, 9.829], [9.37, 0.587, 11.659], [1.01, 6.811, 24.12], [1.002, 2.808, 22.552], [1.01, 5.334, 22.736], [4.508, 1.557, 24.133], [6.266, 4.06, 20.799], [2.722, 10.004, 18.879], [2.76, 5.66, 24.552], [0.866, 2.641, 20.476], [3.056, 9.248, 20.745], [8.801, 4.658, 16.189], [6.258, 4.22, 23.026], [6.26, 0.408, 24.559], [1.007, 1.553, 24.132], [8.006, 10.587, 22.738], [8.787, 1.49, 18.555], [0.458, 3.59, 18.633], [0.812, 9.25, 18.466], [4.747, 3.57, 18.584], [9.379, 2.995, 17.203], [4.775, 2.517, 20.471], [8.009, 6.809, 24.123], [4.505, 8.057, 22.545], [1.008, 10.589, 22.731], [9.975, 10.529, 19.433], [2.757, 2.85, 24.507], [8.004, 2.81, 22.547], [4.28, 6.034, 19.572], [10.03, 5.461, 19.526], [6.261, 8.1, 24.5], [8.008, 1.558, 24.131], [4.509, 10.585, 22.744], [2.758, 4.218, 23.031], [2.633, 5.335, 17.005], [6.443, 1.517, 20.395], [3.892, 2.521, 15.567], [8.546, 9.203, 18.451], [6.258, 9.472, 23.028], [9.757, 9.474, 23.017], [8.058, 2.61, 20.388], [4.381, 1.778, 17.326], [8.433, 1.618, 16.02], [4.509, 6.804, 24.128], [2.752, 8.102, 24.498], [9.751, 2.854, 24.509], [8.004, 8.06, 22.538], [6.189, 5.174, 19.0], [1.297, 0.982, 19.484], [9.759, 5.665, 24.55], [4.508, 5.333, 22.737], [8.105, 4.094, 18.838], [9.759, 8.105, 24.488], [4.669, 7.995, 20.336], [4.505, 2.806, 22.547], [2.757, 9.471, 23.023], [8.641, 5.72, 13.653], [0.109, 2.829, 15.642], [9.792, 3.99, 20.937], [9.705, 1.49, 20.875], [7.99, 8.205, 20.409], [9.76, 0.41, 24.548], [6.259, 5.658, 24.551], [9.582, 9.37, 20.92], [4.244, 8.66, 18.491], [10.305, 8.301, 16.985], [2.754, 0.408, 24.551], [6.221, 9.181, 20.898], [8.008, 5.337, 22.735], [1.011, 8.059, 22.534], [6.255, 2.851, 24.502], [9.756, 4.222, 23.032], [3.849, 1.201, 19.286], [1.508, 7.67, 16.355], [4.58, 8.665, 15.961], [9.984, 1.079, 14.619], [2.749, 3.574, 20.64], [8.748, 2.674, 13.64], [3.592, 6.869, 15.094], [3.26, 1.298, 14.205], [9.114, 6.648, 20.651], [3.98, 1.462, 12.225], [1.066, 5.59, 14.896], [6.835, 9.293, 15.532], [6.814, 6.03, 17.253], [5.621, 10.521, 12.418], [1.428, 0.788, 14.373], [9.759, 9.936, 15.951], [1.374, 6.069, 19.626], [8.774, 7.372, 15.789], [3.248, 10.656, 16.924], [6.035, 0.866, 17.288], [6.523, 6.908, 19.853], [7.714, 10.416, 16.838], [8.494, 7.877, 13.456], [10.009, 4.527, 14.238], [2.764, 4.956, 18.894]]}, "run_times": ["melt and quench of 2 cells with the learned potential PET-MAD, 64 runs (167 atoms): 2,457 to 5,868 s each on 4 vCPUs (AMD EPYC, Intel Xeon).", "r²SCAN relaxation, 128 runs (167 atoms): 83 to 925 s each on 16 vCPUs (AMD EPYC, Intel Xeon).", "HSE06 single point, 4 runs (167 atoms): 431 to 597 s each on 16 vCPUs (AMD EPYC)."]}